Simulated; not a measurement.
{"formula": "Gd3InN", "space_group": "Pm-3m", "property": "orbital make-up of the electronic states", "method": {"name": "r²SCAN, with Löwdin's projections of the states", "program": "our DFT code", "known_error": "In our tests on 61 crystals, our DFT code and VASP agreed within 0.05 eV on a centre and 1 point on a share nine times in ten, but another choice of orbitals often changes a share by 10 to 60% of itself, and typically moves a centre by 0.1 eV, or by 0.3 for an early metal's d and 0.7 for a metal's p."}, "notes": ["Our DFT code projects the states on free atoms' orbitals, made orthogonal by Löwdin's method, and our own script averages over energy, so counts and shares are approximate.", "A shell's centre is the mean energy of the middle 80% of its filled states, over all its element's atoms, and its marks are the means around their 10% and 90% points. Its count includes its share of the bonds, so a formally empty shell has one too.", "What a shell has below the lowest energy that is counted, as in the 2s bands of N, O and F, is left out, so its count can be short.", "r²SCAN puts Gd's filled 4f states about 3 eV too high, and its empty ones too low.", "Energies are from the Fermi level, and states are counted down to −12 eV, or −17 for In 5s. A shell may have gaps between its marks, so its centre is a mean and needn't be a level. Weight in a distant band can pull a mark far out, and the centre too.", "Densities of states are of both spins, and are converged to about 5%, except beside narrow peaks and in dips. Those at the Fermi level are averaged over about 0.1 eV, so beside a steep edge they take in its tail.", "The rest of the states lies in shells that aren't named, such as most elements' outer s, or in no orbital, as between the atoms. Most metals' empty p shells aren't projected on, so their neighbours' counts and shares take in part of that weight.", "The d shell of Gd is wide enough to take in part of the neighbours' states, so its weight in the filled states and at the Fermi level can be too high.", "These states are calculated without spin–orbit coupling, which would split Gd 4f and In 5p.", "The remaining notes are on the crystal's structure and ground state.", "r²SCAN can choose the wrong magnetic order in a metal."], "values": {"filled_shells": {"Gd 5d": {"electrons_per_atom": 1.9, "centre_eV": -2.24, "lower_mark_eV": -5.2, "upper_mark_eV": -0.5}, "Gd 4f": {"electrons_per_atom": 7.0, "centre_eV": -5.56, "lower_mark_eV": -5.7, "upper_mark_eV": -5.5}, "In 5s": {"electrons_per_atom": 1.1, "centre_eV": -5.75, "lower_mark_eV": -6.3, "upper_mark_eV": -4.5}, "In 5p": {"electrons_per_atom": 2.5, "centre_eV": -1.6, "lower_mark_eV": -2.9, "upper_mark_eV": -0.8}, "N 2p": {"electrons_per_atom": 4.0, "centre_eV": -3.73, "lower_mark_eV": -5.1, "upper_mark_eV": -2.6}}, "states_at_the_fermi_level_per_eV_per_atom": 0.31, "mean_states_per_eV_per_atom_in_ranges_from_the_fermi_level": {"−1.5 to 0 eV": 0.52, "−0.3 to 0 eV": 0.25, "0 to 0.3 eV": 0.37, "0 to 1.5 eV": 1.57}, "shares_at_the_fermi_level_percent": {"Gd 5d": 92, "N 2p": 2, "In 5p": 1, "Gd 4f": 1, "the rest": 3}, "states_at_the_fermi_level_per_eV_per_atom_of_its_element": {"Gd 5d": 0.48, "Gd 4f": 0.006, "In 5s": 0.0, "In 5p": 0.018, "N 2p": 0.03}}, "structure": {"cell": {"a": 4.876}, "sites": [["Gd", "3c", 0, 0.5, 0.5], ["In", "1a", 0, 0, 0], ["N", "1b", 0.5, 0.5, 0.5]], "relaxed_in": "r²SCAN", "starting_structure": "a measured one from the Crystallography Open Database"}, "ground_state": {"method": "r²SCAN", "program": "our DFT code", "energy_above_hull_meV_per_atom": 0, "magnetic_order": "ferromagnetic"}, "notes_on_the_results": {"notes": ["Within 1.5 eV of the Fermi level the density of states, per eV and atom and averaged over about 0.1 eV, is highest (7.79) at the upper end of that range. Within 1.5 eV of the Fermi level it is lowest (0.21) at −0.35 eV."]}, "run_times": {"this_property": ["Our DFT code, r²SCAN single point with density of states (5 atoms, 7×7×7 k-mesh, 14×14×14 k-mesh for the density of states, spin-polarised): 34 s on 4 vCPUs (AMD EPYC)."]}}